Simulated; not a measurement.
{"molecule": "PS", "what": "The cross section and rate for the ionisation of phosphorus monosulfide by electrons, with its polarisability, in the gas", "formula": "PS", "about": "Each species is calculated as one molecule in vacuum, in its lowest form found. Molecules are chosen to fill series, and some have never been made.", "series": ["The ions of MS, in the gas"], "method": {"structure": "The lowest form found of the neutral, a doublet, from starts that the learned potential OrbMol-v2 proposed. It was relaxed in ωB97X-D3(BJ), in PySCF.", "cross_section": "The binary-encounter-Bethe (BEB) model of Kim and Rudd (Phys. Rev. A 50, 3954), a formula with no fitted constant, on the binding and kinetic energies of Hartree–Fock orbitals from PySCF 2.15.1. Those are in def2-TZVP. The level with the largest share (94%) of the orbital that ωB97X-D3(BJ)'s ion lacks is moved to ωB97M-V's vertical ionisation energy, as is any that lies above that, and the others keep Hartree–Fock's energies, which are often too deep. The rates depend strongly on those levels, so they're rougher than the peak. It's the total over all the ions that a collision gives, but leaves out excitation followed by autoionisation. Orbitals of like energies are listed together. Atoms beyond Ne have that basis uncontracted, and SBKJC core potentials, after Huo and Kim (Chem. Phys. Lett. 319, 576). Ionisation from those cores is left out.", "on_G₀W₀'s_levels": "The same sum, on ωB97X-D3(BJ)'s orbitals in that basis, with their binding energies from PySCF's G₀W₀ (density-fitted, by analytic continuation), and with no level moved. Each estimates a band of the photoelectron spectrum, without spin–orbit coupling, though beyond about 20 eV a real band often breaks up into satellites. Levels that DFT puts deeper than 40 eV only keep DFT's energies, and are marked so. A level's make-up is Löwdin's, in the free atoms' orbitals. Each spin has levels of its own, which only roughly stand for the ion's multiplets.", "dipole_and_polarisability": "ωB97M-V without its VV10 term, in PySCF, with all electrons in x2c-TZVPPall and diffuse functions. The polarisability is the electronic part alone, from the dipole in small static fields."}, "checks_against_measurements": ["On 13 measured peak cross sections of main-group molecules (etchants, CO2 and halides of Si, Ga, Ge and Sn), BEB on Hartree–Fock's levels is off by a mean of 1.54 Å² (20.6%), and it misses the limits that were set beforehand (20% in values, 50% in their differences, and 85% of those with the right sign). Its mean signed error is -9.8%, and its largest is 3.71 Å². Its differences between related molecules are 38% off, and 10 of the 11 that are clearly not zero have the right sign. On those 13, BEB on G₀W₀'s levels is off by 22.7%, and misses the limits too. On 7 more (alcohols, oxides of nitrogen and C2H2), which are too few to judge, the two are off by 12.5% and 20.6%, or 16.1% and 19.5% with a rough value for SiMe4.", "The rates, and the cross sections away from the peak, aren't checked.", "On 240 measured photoelectron bands up to 20 eV, of 50 small closed-shell molecules with no metal (matched in order), G₀W₀ is off by a mean of 0.24 eV (1.6%) and at most 1.0 eV, which passes the limit of 3% that was set beforehand. On 58 measured first bands of closed shells, many with heavy atoms, G₀W₀ is off by a mean of 0.15 eV (1.3%) and at most 0.5 eV, which passes the limit of 3% that was set beforehand. Radicals' aren't checked.", "On 16 measured polarisabilities (of hydrides, halides, three metallocenes and OsO4), ωB97M-V is off by a mean of 0.31 Å³ (3.6%), which passes the limit of 6% that was set beforehand, as do its trends. It had no case like this one, so this counts as unchecked."], "vertical_ionisation_energy_eV": {"ωB97M-V": 7.93, "PBE0-D3(BJ)": 8.18, "r²SCAN-D4": 8.15, "B2GP-PLYP-D3(BJ)": 7.91, "CCSD(T)": 7.9}, "Hartree–Fock_orbitals_[binding_eV,kinetic_eV,electrons]": [[8.5, 19.1, 1, "moved to the ionisation energy"], [11.1, 16.6, 1], [11.4, 14.7, 1], [12.2, 17.6, 2], [12.7, 19.2, 1], [13.1, 15.8, 1], [17.6, 13.8, 1], [19.6, 13.3, 1], [27.6, 11.3, 2]], "BEB_cross_section_Å²": {"8 eV": 0.00993, "10 eV": 0.326, "12 eV": 0.717, "15 eV": 1.96, "20 eV": 3.77, "30 eV": 5.92, "50 eV": 7.21, "70 eV": 7.18, "100 eV": 6.61, "200 eV": 4.85, "500 eV": 2.67, "1000 eV": 1.58}, "its_peak": {"eV": 58, "Å²": 7.27}, "BEB_rate_coefficient_for_Maxwellian_electrons_m³_per_s": {"kT = 2 eV": {"value": 4.4e-16, "with_the_methods'_highest_and_lowest_ionisation_energies": [3.9e-16, 4.5e-16]}, "kT = 3 eV": {"value": 2.7e-15, "with_the_methods'_highest_and_lowest_ionisation_energies": [2.6e-15, 2.8e-15]}, "kT = 5 eV": {"value": 1.5e-14, "with_the_methods'_highest_and_lowest_ionisation_energies": [1.4e-14, 1.5e-14]}, "kT = 10 eV": {"value": 6.3e-14, "with_the_methods'_highest_and_lowest_ionisation_energies": [6.2e-14, 6.3e-14]}}, "on_G₀W₀'s_levels": {"G₀W₀_levels_[binding_eV,kinetic_eV,electrons,make-up]": [[8.1, 19.0, 1, "60% P 3p, 39% S 3p"], [11.0, 16.2, 1, "68% S 3p, 29% P 3p"], [11.7, 16.3, 2, "65% S 3p, 32% P 3p"], [12.0, 18.6, 1, "40% S 3p, 36% P 3p"], [12.1, 16.2, 1, "60% S 3p, 38% P 3p"], [12.4, 19.1, 1, "43% S 3p, 35% P 3p"], [16.8, 13.5, 1, "47% P 3s, 25% S 3s"], [17.6, 13.4, 1, "49% P 3s, 26% S 3s"], [23.6, 11.2, 2, "57% S 3s, 26% P 3s"]], "BEB_cross_section_Å²": {"10 eV": 0.297, "12 eV": 0.686, "15 eV": 2.07, "20 eV": 4.0, "30 eV": 6.31, "50 eV": 7.65, "70 eV": 7.58, "100 eV": 6.97, "200 eV": 5.08, "500 eV": 2.79, "1000 eV": 1.65}, "its_peak": {"eV": 57, "Å²": 7.7}, "BEB_rate_coefficient_for_Maxwellian_electrons_m³_per_s": {"kT = 2 eV": 4.3e-16, "kT = 3 eV": 2.8e-15, "kT = 5 eV": 1.5e-14, "kT = 10 eV": 6.7e-14}, "agreement": "Its first level, at 8.06 eV, is 2% above ωB97M-V's vertical ionisation energy without its spin–orbit shift. Its peak is 6% above that on Hartree–Fock's levels, and its rate at kT = 3 eV is 2% above theirs."}, "in_ωB97M-V": {"dipole_moment_D": 0.69, "mean_polarisability_Å³": 6.79}, "atoms_in_ωB97X-D3(BJ)_Å": "P 0.000 0.000 0.000; S -0.241 0.872 1.648", "run_times": ["ωB97X-D3(BJ) relaxations of a neutral species, with its vibrations, and its single points in four functionals and with spin–orbit coupling, and its ions at that structure, its Hartree–Fock orbitals and its dipole in small fields, in PySCF (2 atoms): 97 s on 4 vCPUs (AMD EPYC).", "ωB97X-D3(BJ) single points of a neutral and its cation, with the neutral's Hartree–Fock orbitals and G0W0 levels, in PySCF (2 atoms): 14 s on 4 vCPUs (AMD EPYC)."]}